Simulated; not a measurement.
{"formula": "RbLiHfS3", "space_group": "Cmcm", "property": "point defect", "of": {"defect": "Al on Hf's site"}, "method": {"name": "r²SCAN supercell at one k-point, searched from several starting structures in PBEsol, corrected for its size, and set against HSE06's band edges", "program": "VASP 6.6.1, with our DFT code for the band edges and the permittivity, and pydefect 0.10.1 for the correction", "known_error": "Twenty-four acceptors' levels were 0.26 eV from measured ones on average, and mostly too deep, and localised holes were up to 0.8 eV too deep; formation energies were 0.5 eV off for Schottky and Frenkel pairs, nearly all in halides, and a like calculation of neutral oxygen vacancies was 0.8 eV off."}, "notes": ["Charges from +1 to −1 were calculated, in a supercell of 60 atoms whose images lie 10.0 Å apart. There, at one mean-value k-point, away from Γ, VASP relaxed nine defect structures with PBEsol, and then, with r²SCAN, the best at each charge that the defect held. A relaxation stops, often at its first step in the second functional, once it is predicted to gain under 4 meV more in the first or 8 meV in the second, and that gain is counted. One that runs out of steps may have up to 50 meV left. The size correction (after Kumagai and Oba) uses a static permittivity of 7 to 42 by axis.", "The remaining notes are on the crystal's structure and ground state.", "The gap in r²SCAN is typically 20 to 30% too narrow, by our tests."], "caution": "Some of these results are doubtful; see the notes after them.", "values": {"host_band_gap_eV": 2.51, "stable_charges": [1, 0, -1], "transition_levels": [{"charges": "+1/0", "above_valence_band_eV": 0.5, "below_conduction_band_eV": 2.01}, {"charges": "0/-1", "above_valence_band_eV": 0.7, "below_conduction_band_eV": 1.81, "kind": "hole localised at the defect"}], "formation_energy_with_fermi_level_at_valence_band_top_eV": {"+1": 1.45, "0": 1.95, "-1": 2.65}, "formation_energy_with_fermi_level_in_mid_gap_eV": 1.39, "growth_for_these_energies": {"favours_the_defect": "most", "chemical_potentials_from_elements_at_0_K_eV": {"Al": -3.53, "Hf": -5.38}, "in_equilibrium_with": ["the phases into which the crystal would decompose, in its place", "solid Li₂HfS₃ from Alexandria", "solid Rb₂HfS₃ from Alexandria", "solid RbAlS₂ from Alexandria", "solid Rb₂HfS₄ from the Materials Project", "solid Rb₂Li₃AlS₄ from our own calculations"]}, "unpaired_electrons": {"+1": 0, "0": 1, "-1": 0}, "capture_of_a_carrier": {"charge_before": 0, "captures": "electron", "zero_phonon_line_eV": 1.81, "relaxation_energy_eV": 1.17, "mean_phonon_energy_meV": 31, "huang_rhys_factor": 37.8, "classical_barrier_to_nonradiative_capture_eV": 0.09, "emission_peak_if_radiative_eV": 0.64, "emission_width_at_300_K_eV": 0.61}}, "structure": {"cell": {"a": 3.789, "b": 14.504, "c": 9.967}, "sites": [["Rb", "4c", 0, 0.2624, 0.25], ["Li", "4c", 0, 0.5432, 0.25], ["Hf", "4a", 0, 0, 0], ["S", "4c", 0, 0.9517, 0.25], ["S", "8f", 0, 0.3837, 0.5433]], "relaxed_in": "r²SCAN", "starting_structure": "a calculated one, made by putting other elements into a structure from the Materials Project or the Crystallography Open Database and relaxing it with the learned potential PET-OMat"}, "ground_state": {"method": "r²SCAN", "program": "our DFT code", "energy_above_hull_meV_per_atom": 6, "magnetic_order": "none"}, "notes_on_the_results": {"notes": ["Aligned by the mean electrostatic potential, HSE06's valence-band top lies 0.34 eV below r²SCAN's, and its conduction-band bottom 0.21 eV above r²SCAN's, whose gap is 1.96 eV with the supercell's settings. These values leave out spin–orbit coupling, which narrows the ground state's gap by 0.02 eV. Unless it is said below, a deep level stays put while those edges move, so its depth changes by that edge's shift.", "At the level (0/−1) the hole is localised on a pair of S that were 3.37 Å apart. Its energy is taken from the orbital that it empties, in the distorted cell with that orbital filled, since r²SCAN would spread it out, and moves with the valence-band top from r²SCAN to HSE06.", "At a charge of −1, it has 6 S at 2.48 to 2.63 Å, where Hf had 6 S at 2.58 Å. At a charge of +1, it has 6 S at 2.26 to 2.66 Å, where Hf had 6 S at 2.58 Å, and lies 0.5 Å off the site, and two S have formed a bond of 2.14 Å. At a charge of 0 the defect has the localised hole. It is shared by two S, which close from 3.37 to 2.87 Å and hold 42% of its orbital each.", "These energies put the crystal 6 meV per atom above its competing phases of other formulas, which is within the functional's error, so it is taken as level with them, which narrows the chemical potentials' range or fixes them.", "At a charge of 0 the defect can capture an electron from the conduction-band bottom, which frees 1.81 eV. The atoms then move, by 4.7 amu^½ Å in mass-weighted distance, and give 1.17 eV to phonons, so the emission peaks at 0.64 eV. Of that relaxation, 0.25 eV is the correction for the cell's size, mostly for the ions' polarisation beyond it. The motion and its forces are only those within the cell. By the forces that set off that motion, the phonons' mean energy is 31 meV, and so the Huang–Rhys factor is 38. That makes the band 0.45 eV wide at half its height in the cold, and 0.61 eV at 300 K. The two states' parabolas cross 0.09 eV up, which is the classical barrier to capture without light. Any error in HSE06's gap passes into these energies. Stiff modes rule the phonons' mean energy, so the Huang–Rhys factor is a lower bound. In our tests in GaN, this method's emission peaks were 0.15 to 0.9 eV too low.", "The charge 0 is stable by only 0.10 eV, which is within this method's error, so it may not be stable at all. This Al has no valence electron left to give once the defect's charge is −1, so at +1 the further holes are on the host's atoms. Only the nearest neighbours are listed, so longer bonds may be left out. HSE06 often makes so wide a gap too narrow, by a few tenths of an eV or, in the widest, by over 2 eV, so levels may lie further from one edge or both than is given, and one just inside the true gap may be missed. The edges' error also passes into the formation energies of charged states, and of those with a shallow or localised carrier.", "Another form of this crystal is 2 meV per atom lower, so this one may be unstable to a distortion that this supercell can't hold."]}, "run_times": {"this_property": ["Our DFT code, r²SCAN single point (12 atoms, 48 k-points): 9 s on 4 vCPUs (AMD EPYC).", "Our DFT code, HSE06 single point with band energies (12 atoms, 48 k-points, bands at 3 k-points): 77 s on 16 vCPUs (AMD EPYC).", "Our DFT code, r²SCAN single point with band energies (12 atoms, 80 k-points, bands at 4 k-points): 11 s on 4 vCPUs (AMD EPYC).", "Our DFT code, r²SCAN DFPT Γ-point phonons, permittivity and Born charges with their ground state (12 atoms, 81 k-points, 375-point k-mesh for the density and further k-points of its own for the field's response): 87 s on 16 vCPUs (AMD EPYC).", "pydefect, finite-size charge corrections, 13 runs: 2 to 3 s each on 4 vCPUs (Intel Xeon), summing to 27 s.", "Its runs, timed or not, include those on the perfect crystal, and any on an element, but not those behind its hull of competing phases."]}}